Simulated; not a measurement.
{"formula": "Zn2P2Se6", "space_group": "C2/m", "property": "band gap", "method": {"name": "HSE06, without phonons or spin–orbit coupling, but for the values that name the coupling", "program": "dft", "known_error": "In our tests on 150 semiconductors to which it gave 1 to 4 eV, HSE06 missed the measured gap by 0.3 eV on average, and was up to about 1 eV too narrow in ionic ones."}, "notes": ["HSE06's band edges were sought on its k-mesh, at points where the ground state's bands lie at or near their edges, and where its own levels pointed to a narrower gap. So a place that symmetry doesn't fix is usually taken from those bands, and is only rough.", "Coordinates of k are in the reciprocal axes of the conventional cell."], "structure": {"cell": {"a": 6.274, "b": 10.868, "c": 7.045, "beta": 106.91}, "sites": [["Zn", "4g", 0, 0.1673, 0], ["P", "4i", 0.4461, 0, 0.8353], ["Se", "4i", 0.2428, 0, 0.2477], ["Se", "8j", 0.25, 0.3311, 0.2487]], "relaxed_in": "r²SCAN+rVV10", "starting_structure": "a calculated one, made by putting other elements into a structure from the Materials Project or the Crystallography Open Database and relaxing it with the learned potential PET-OMat"}, "values": {"band_gap_eV": 2.17, "gap_type": "indirect", "valence_top_at": "near k = (0.33, 1, −0.38)", "conduction_bottom_at": "Γ", "least_direct_gap_eV": 2.55, "least_direct_gap_at": "Γ", "band_gap_with_spin_orbit_eV": 2.17}, "ground_state": {"method": "r²SCAN+rVV10", "program": "dft", "energy_above_hull_meV_per_atom": 0, "band_gap_eV": 1.63, "magnetic_order": "none"}, "notes_on_the_results": {"notes": ["Spin–orbit coupling doesn't change the gap in r²SCAN on this structure, and so is taken not to change HSE06's."]}, "run_times": {"this_property": ["HSE06 single point with band energies (10 atoms, 45 k-points, bands at 9 k-points): 26 s on 16 vCPUs (AMD EPYC).", "r²SCAN single point, 2 runs (10 atoms): 8 s (45 k-points) and 10 s (180 k-points) on 4 vCPUs (AMD EPYC 9R45).", "r²SCAN single point with band energies, 3 runs (10 atoms, 45 k-points): from 6 s (bands at 22 k-points) to 19 s (bands at 98 k-points) on 4 vCPUs, summing to 34 s.", "r²SCAN+SOC single point with band energies (10 atoms, 45 k-points, with a search for the band edges over many further k-points): 15 s on 16 vCPUs (AMD EPYC).", "Together these used 14 vCPU-minutes.", "Of these, the runs added for a study of the band edges with spin–orbit coupling (methods run: r²SCAN, r²SCAN+SOC) used 7.5 vCPU-minutes.", "A calculation may also rest on runs that weren't added for it."]}}